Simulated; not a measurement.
{"formula": "RbCoBr2F", "space_group": "P2_1/m", "property": "orbital make-up of the electronic states", "method": {"name": "r²SCAN+U+rVV10 (U = 2.3 eV on Co), with Löwdin's projections of the states", "program": "our DFT code", "known_error": "In our tests on eleven compounds of Cr to Ni, VASP's U, which acts on other orbitals than our DFT code's, gave the d states 1 to 9 points more of the valence edge, in one made the lowest empty state another band's, and moved the d states' centre up by up to 0.4 eV and the anion's p down by up to 0.6 in the five where those were compared, while another choice of orbitals often changes a share by 10 to 60% of itself."}, "notes": ["Our DFT code projects the states on free atoms' orbitals, made orthogonal by Löwdin's method, and our own script averages over energy, so counts and shares are approximate.", "A shell's centre is the mean energy of the middle 80% of its filled states, over all its element's atoms, and its marks are the means around their 10% and 90% points. Its count includes its share of the bonds, so a formally empty shell has one too.", "What a shell has below the lowest energy that is counted, as in the 2s bands of N, O and F, is left out, so its count can be short.", "Energies are from the valence-band top, and states are counted down to −12 eV, or −17 for Rb 4p. A shell may have gaps between its marks, so its centre is a mean and needn't be a level. Weight in a distant band can pull a mark far out, and the centre too.", "The U lowers the filled states of the shell that it acts on and raises the empty ones, so these figures depend on its size.", "The shares of the highest filled and the lowest empty state are means over any states that are degenerate with them. Those within 0.3 eV can differ, since a flatter band nearby can outweigh that state.", "The rest of the states lies in shells that aren't named, such as most elements' outer s, or in no orbital, as between the atoms. Most metals' empty p shells aren't projected on, so their neighbours' counts and shares take in part of that weight.", "These states are calculated without spin–orbit coupling, which would split Br 4p and Rb 4p.", "The remaining notes are on the crystal's structure and ground state.", "In our tests on five chlorides and bromides, the gap in r²SCAN with a U was up to 1.5 eV too narrow. We have tested no fluoride, whose gap may be several eV too narrow.", "r²SCAN+U+rVV10 can choose the wrong magnetic order, or give one to a crystal that really has none."], "caution": "The crystal's structure or ground state is in some doubt; see the notes after the results.", "values": {"filled_shells": {"Rb 4p": {"electrons_per_atom": 6.0, "centre_eV": -8.86, "lower_mark_eV": -9.0, "upper_mark_eV": -8.7}, "Co 3d": {"electrons_per_atom": 7.2, "centre_eV": -2.92, "lower_mark_eV": -4.8, "upper_mark_eV": -0.6}, "Br 4p": {"electrons_per_atom": 5.6, "centre_eV": -1.64, "lower_mark_eV": -3.6, "upper_mark_eV": -0.3}, "F 2p": {"electrons_per_atom": 5.8, "centre_eV": -2.78, "lower_mark_eV": -4.4, "upper_mark_eV": -1.2}}, "shares_within_0.3_eV_of_the_valence_band_top_percent": {"Br 4p": 81, "Co 3d": 13, "F 2p": 4, "the rest": 2}, "shares_within_0.3_eV_of_the_conduction_band_bottom_percent": {"Co 3d": 94, "F 2p": 2, "Br 4p": 1, "the rest": 2}, "shares_of_the_highest_filled_state_percent": {"Br 4p": 86, "Co 3d": 13}, "shares_of_the_lowest_empty_state_percent": {"Co 3d": 95, "F 2p": 3, "Br 4p": 1, "the rest": 2}}, "structure": {"cell": {"a": 7.676, "b": 3.997, "c": 8.379, "beta": 106.87}, "sites": [["Rb", "2e", 0.1315, 0.25, 0.3289], ["Co", "2e", 0.3534, 0.25, 0.8127], ["Br", "2e", 0.5912, 0.25, 0.3613], ["Br", "2e", 0.701, 0.25, -0.0172], ["F", "2e", 0.1006, 0.25, 0.6907]], "relaxed_in": "r²SCAN+U+rVV10 (U = 2.3 eV on Co)", "starting_structure": "a calculated one from the Alexandria database"}, "ground_state": {"method": "r²SCAN+U+rVV10", "program": "our DFT code", "energy_above_hull_meV_per_atom": 67, "magnetic_order": "antiferromagnetic"}, "notes_on_the_results": {"notes": ["The highest energy at which Rb 4p holds most of the states is −8.67 eV, and the next band begins 3.50 eV above that.", "The remaining notes are on the crystal's structure and ground state.", "The electrons with a U may settle in several states, and this is the lowest that a search found in this cell."]}, "run_times": {"this_property": ["Our DFT code, r²SCAN+U+rVV10 single point with density of states (20 atoms, 63 k-points, 420-point k-mesh for the density of states, spin-polarised): 54 s on 16 vCPUs (AMD EPYC)."]}}